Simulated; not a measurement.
{"formula": "C12H13NO6", "space_group": "P-1", "property": "orbital make-up of the electronic states", "method": {"name": "r²SCAN+rVV10, with Löwdin's projections of the states", "program": "our DFT code", "known_error": "In our tests on 61 crystals, our DFT code and VASP agreed within 0.05 eV on a centre and 1 point on a share nine times in ten, but another choice of orbitals often changes a share by 10 to 60% of itself, and typically moves a centre by 0.1 eV, or by 0.3 for an early metal's d and 0.7 for a metal's p."}, "notes": ["Our DFT code projects the states on free atoms' orbitals, made orthogonal by Löwdin's method, and our own script averages over energy, so counts and shares are approximate.", "A shell's centre is the mean energy of the middle 80% of its filled states, over all its element's atoms, and its marks are the means around their 10% and 90% points. Its count includes its share of the bonds, so a formally empty shell has one too.", "Energies are from the valence-band top, and states are counted down to −12 eV. A shell may have gaps between its marks, so its centre is a mean and needn't be a level. Weight in a distant band can pull a mark far out, and the centre too.", "The shares of the highest filled and the lowest empty state are means over any states that are degenerate with them. Those within 0.3 eV can differ, since a flatter band nearby can outweigh that state.", "The rest of the states lies in shells that aren't named, such as most elements' outer s, or in no orbital, as between the atoms.", "The remaining notes are on the crystal's structure and ground state.", "In a crystal of molecules, the gap in r²SCAN+rVV10 was typically 35 to 45% narrower than by G₀W₀ in our tests."], "caution": "Some of these results are doubtful; see the notes after them.", "structure": {"cell": {"a": 6.537, "b": 8.942, "c": 10.817, "alpha": 93.1, "beta": 108.5, "gamma": 107.26}, "sites": [["C", "2i", 0.0398, 0.3009, 0.2941], ["C", "2i", 0.0608, 0.8232, 0.1295], ["C", "2i", 0.1871, 0.7297, 0.0797], ["C", "2i", 0.2043, 0.9083, 0.2702], ["C", "2i", 0.2541, 0.4211, 0.2981], ["C", "2i", 0.3334, 0.364, 0.6908], ["C", "2i", 0.3473, 0.563, 0.3871], ["C", "2i", 0.3618, 0.3864, 0.213], ["C", "2i", 0.421, 0.833, 0.0918], ["C", "2i", 0.4297, 0.5052, 0.7807], ["C", "2i", 0.4405, 0.0059, 0.2811], ["C", "2i", 0.4446, 0.3296, 0.6082], ["H", "2i", 0.0277, 0.9105, 0.0657], ["H", "2i", 0.1043, 0.2566, 0.8749], ["H", "2i", 0.0963, 0.6734, 0.9769], ["H", "2i", 0.1285, 0.9859, 0.3072], ["H", "2i", 0.1889, 0.7479, 0.6275], ["H", "2i", 0.1696, 0.2809, 0.683], ["H", "2i", 0.2079, 0.6354, 0.1385], ["H", "2i", 0.2234, 0.8217, 0.3375], ["H", "2i", 0.2632, 0.5857, 0.4541], ["H", "2i", 0.2855, 0.2754, 0.1446], ["H", "2i", 0.3112, 0.964, 0.8014], ["H", "2i", 0.3988, 0.6352, 0.917], ["H", "2i", 0.4311, 0.1771, 0.4693], ["O", "2i", 0.0448, 0.6618, 0.6176], ["O", "2i", 0.0508, 0.8242, 0.7852], ["O", "2i", 0.3143, 0.5314, 0.8582], ["O", "2i", 0.3416, 0.1899, 0.5249], ["O", "2i", 0.4417, 0.8754, 0.633], ["O", "2i", 0.4762, 0.1897, 0.9806], ["N", "2i", 0.4721, 0.0374, 0.8082]], "relaxed_in": "r²SCAN+rVV10", "starting_structure": "a measured one from the Crystallography Open Database"}, "values": {"filled_shells": {"C 2p": {"electrons_per_atom": 2.5, "centre_eV": -5.57, "lower_mark_eV": -9.5, "upper_mark_eV": -1.7}, "H 1s": {"electrons_per_atom": 0.6, "centre_eV": -6.3, "lower_mark_eV": -10.5, "upper_mark_eV": -3.5}, "O 2p": {"electrons_per_atom": 4.6, "centre_eV": -4.64, "lower_mark_eV": -8.7, "upper_mark_eV": -1.7}, "N 2p": {"electrons_per_atom": 3.8, "centre_eV": -6.94, "lower_mark_eV": -11.8, "upper_mark_eV": -2.3}}, "shares_within_0.3_eV_of_the_valence_band_top_percent": {"C 2p": 74, "O 2p": 25, "the rest": 1}, "shares_within_0.3_eV_of_the_conduction_band_bottom_percent": {"C 2p": 67, "O 2p": 25, "H 1s": 3, "the rest": 4}, "shares_of_the_highest_filled_state_percent": {"C 2p": 74, "O 2p": 25, "the rest": 1}, "shares_of_the_lowest_empty_state_percent": {"C 2p": 63, "O 2p": 27, "H 1s": 5, "the rest": 5}}, "ground_state": {"method": "r²SCAN+rVV10", "program": "our DFT code", "energy_above_hull_meV_per_atom": 159, "magnetic_order": "none"}, "notes_on_the_results": {"notes": ["What a shell has below the lowest energy that is counted, as in the 2s bands of N, O and F, is left out, so its count can be short. That limit may run through a band here, so the marks and centres of H 1s and N 2p may depend on it."]}, "run_times": {"this_property": ["Our DFT code, r²SCAN+rVV10 single point with density of states (64 atoms, 36 k-points, 378-point k-mesh for the density of states): 3.7 min on 16 vCPUs (Intel Xeon)."]}}